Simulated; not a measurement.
{"formula": "Zn3BeO4", "space_group": "Pmn2_1", "property": "point defect", "of": {"defect": "Cl on O's site", "site": ["O", "4b", 0.2231, 0.6817, 0.6047]}, "method": {"name": "r²SCAN supercell at one k-point, searched from several starting structures in PBEsol, relaxed in VASP, given its energies by single points in our DFT code, corrected for its size, and set against HSE06's band edges", "program": "VASP 6.6.1 for the supercells' structures, with our DFT code for their energies, our DFT code for the band edges and the permittivity, and pydefect 0.10.1 for the correction", "known_error": "Twenty donors' levels were 0.15 eV from measured ones on average, but the seven deeper than 0.1 eV were 0.4 off and the worst 1.4; formation energies were 0.5 eV off for Schottky and Frenkel pairs, nearly all in halides, and a like calculation of neutral oxygen vacancies was 0.8 eV off. All those tests but the oxygen vacancies' had VASP's energies for the supercells, and not our DFT code's. The cells weren't relaxed again in our DFT code, which would usually change the energies only slightly."}, "notes": ["Charges from +1 to −1 were calculated, in a supercell of 64 atoms whose images lie 9.6 Å apart. There, at one mean-value k-point, away from Γ, VASP relaxed twelve defect structures with PBEsol, and then, with r²SCAN, the best at each charge that the defect held. A relaxation stops, often at its first step in the second functional, once it is predicted to gain under 4 meV more in the first or 8 meV in the second, and that gain is counted. One that runs out of steps may have up to 50 meV left. The size correction (after Kumagai and Oba) uses a static permittivity of 8.3 to 9.0 by axis. Of three sites it is on the one that is lowest at a charge of +1, by 0.17 and 0.37 eV in PBEsol. Its other charges were started only there, and on another site its levels may differ.", "The remaining notes are on the crystal's structure and ground state.", "The gap of an oxide of Zn, Cd, In or tetravalent Sn in r²SCAN is often half the real one."], "caution": "Some of these results are doubtful; see the notes after them.", "values": {"host_band_gap_eV": 3.48, "stable_charges": [1, 0], "further_charges_may_be_stable": true, "transition_levels": [{"charges": "+1/0", "above_valence_band_eV": 3.43, "below_conduction_band_eV": 0.06, "kind": "shallow donor"}], "formation_energy_with_fermi_level_at_valence_band_top_eV": {"+1": -1.57, "0": 1.86}, "formation_energy_with_fermi_level_in_mid_gap_eV": 0.17, "growth_for_these_energies": {"favours_the_defect": "most", "chemical_potentials_from_elements_at_0_K_eV": {"Cl": -2.07, "O": -3.27}, "in_equilibrium_with": ["the phases into which the crystal would decompose, in its place", "elemental Zn", "solid ZnO from the Materials Project", "solid ZnCl₂ from the Materials Project"]}}, "structure": {"cell": {"a": 6.163, "b": 5.35, "c": 5.011}, "sites": [["Zn", "2a", 0, 0.1536, 0], ["Zn", "4b", 0.2476, 0.3283, 0.4979], ["Be", "2a", 0, 0.8273, 0.4966], ["O", "2a", 0, 0.1199, 0.6066], ["O", "2a", 0, 0.8229, 0.1689], ["O", "4b", 0.2231, 0.6817, 0.6047]], "relaxed_in": "r²SCAN", "starting_structure": "a calculated one from the Alexandria database"}, "ground_state": {"method": "r²SCAN", "program": "our DFT code", "energy_above_hull_meV_per_atom": 23, "magnetic_order": "none"}, "notes_on_the_results": {"notes": ["Aligned by the mean electrostatic potential, HSE06's valence-band top lies 0.93 eV below r²SCAN's, and its conduction-band bottom 0.34 eV above r²SCAN's, whose gap is 2.22 eV with the supercell's settings. Unless it is said below, a deep level stays put while those edges move, so its depth changes by that edge's shift.", "The formation energies and levels are from single points in our DFT code with r²SCAN, at the same k-point, on the structures that VASP relaxed: the perfect cell's and the defect's at a charge of +1. The elements' energies are our DFT code's too, as the chemical potentials are. The structures, the spins, the orbitals that decide which states count and the band masses are VASP's. So are r²SCAN's own gap and band edges above.", "The level (+1/0) is shallow: no deeper state of its electron was found by a search that began in PBEsol, and a hydrogen-like model with a calculated band mass of 0.3 free-electron masses binds it by roughly 0.055 eV.", "At a charge of +1, it has 1 Be at 2.17 Å and 3 Zn at 2.34 Å, where O had 1 Be at 1.67 Å and 3 Zn at 1.98 Å.", "These energies put the crystal 23 meV per atom above its competing phases of other formulas, which is within the functional's error, so it is taken as level with them, which narrows the chemical potentials' range or fixes them.", "At a charge of −1 the extra electrons spread widely from each of the search's usual starting structures that settled in PBEsol, whose conduction band lies too low. So four distorted starting structures were relaxed again at a k-point where that band lies 0.91 eV higher. None gave a settled structure with those electrons localised in the gap. A DX centre isn't ruled out.", "Cl₂ and O₂ are taken as no richer than at 1000 K and 1 bar, and all else is at 0 K. With the Fermi level less than 1.57 eV above the valence-band top its energy is below zero, so it would form until it had pushed the Fermi level back. The supercell's shape and volume were held, and the strain around this Cl reaches its images, so the formation energies may be too high or too low.", "Only the nearest neighbours are listed, so longer bonds may be left out. HSE06 often makes so wide a gap too narrow, by a few tenths of an eV or, in the widest, by over 2 eV, so levels may lie further from one edge or both than is given, and one just inside the true gap may be missed. The edges' error also passes into the formation energies of charged states, and of those with a shallow or localised carrier.", "The remaining notes are on the crystal's structure and ground state.", "Learned potentials relaxed some other structures of this formula and put them higher, and DFT didn't calculate them, so one may still be lower."]}, "run_times": {"this_property": ["Our DFT code, r²SCAN single point (16 atoms, 72 k-points): 12 s on 4 vCPUs (AMD EPYC).", "Our DFT code, HSE06 single point (16 atoms, 64 k-points): 37 s on 16 vCPUs (AMD EPYC).", "Our DFT code, r²SCAN single point with band energies (16 atoms, 108 k-points, bands at 4 k-points): 17 s on 4 vCPUs (AMD EPYC).", "Our DFT code, r²SCAN DFPT Γ-point phonons, permittivity and Born charges with their ground state (16 atoms, 96 k-points, further k-points of its own for the field's response): 62 s on 16 vCPUs (AMD EPYC).", "pydefect, finite-size charge corrections, 11 runs: 2 to 3 s each on 4 vCPUs (AMD EPYC), summing to 29 s.", "Our DFT code, r²SCAN single point, 2 runs (64 atoms, 1 k-point): 33 s (charged cell) and 39 s on 4 vCPUs (Intel Xeon).", "Its runs, timed or not, include those on the perfect crystal, and any on an element, but not those behind its hull of competing phases."]}}